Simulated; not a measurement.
{"formula": "KMg4As3", "space_group": "R-3m", "property": "electric field gradients and quadrupole couplings", "method": {"name": "r²SCAN+rVV10", "program": "dft", "known_error": "In our tests on 74 crystals, 83 quadrupole couplings of various elements lay typically 10% from the measured ones, and within 25% four times in five, though small ones can be far off."}, "notes": ["The gradients are for atoms at rest. Vzz is the tensor's principal value of largest size. A coupling is the size of eQVzz/h, for the isotope's tabulated quadrupole moment Q (Stone, IAEA, INDC(NDS)-0833, 2021). A site's number counts its element's sites in the structure's order.", "The remaining notes are on the crystal's structure and ground state.", "The gap in r²SCAN+rVV10 is typically 20 to 30% too narrow, by our tests."], "values": {"sites": {"K": {"Vzz_1e21_V_per_m2": -1.3, "asymmetry": 0.0, "isotope": "39K", "quadrupole_coupling_size_MHz": 1.89, "highest_NQR_line_MHz": 0.947}, "Mg1": {"Vzz_1e21_V_per_m2": -1.66, "asymmetry": 0.0, "isotope": "25Mg", "quadrupole_coupling_size_MHz": 7.97, "highest_NQR_line_MHz": 2.39}, "Mg2": {"Vzz_1e21_V_per_m2": 2.88, "asymmetry": 0.0, "isotope": "25Mg", "quadrupole_coupling_size_MHz": 13.8, "highest_NQR_line_MHz": 4.15}, "As1": {"Vzz_1e21_V_per_m2": -2.33, "asymmetry": 0.0, "Vzz_axis": "along c", "isotope": "75As", "quadrupole_coupling_size_MHz": 17.5, "highest_NQR_line_MHz": 8.77}, "As2": {"Vzz_1e21_V_per_m2": 4.08, "asymmetry": 0.0, "Vzz_axis": "along c (towards a neighbouring Mg)", "isotope": "75As", "quadrupole_coupling_size_MHz": 30.7, "highest_NQR_line_MHz": 15.3}}}, "structure": {"cell": {"a": 4.393, "c": 35.579}, "sites": [["K", "3a", 0, 0, 0], ["Mg", "6c", 0, 0, 0.1976], ["Mg", "6c", 0, 0, 0.4124], ["As", "3b", 0, 0, 0.5], ["As", "6c", 0, 0, 0.2692]], "relaxed_in": "r²SCAN+rVV10", "starting_structure": "a calculated one from the Alexandria database"}, "ground_state": {"method": "r²SCAN+rVV10", "program": "dft", "energy_above_hull_meV_per_atom": 19, "magnetic_order": "none"}, "notes_on_the_results": {"notes": ["By Löwdin's projections, As1's p orbital along the axis of Vzz holds 1.71 electrons, and the two across it 1.67 each on average; As2's p orbital along the axis of Vzz holds 1.62 electrons, and the two across it 1.67 each on average. These counts move charge from anions to cations, so they compare only between sites with like neighbours, and to about 0.03 electron. In our tests an imbalance of under 0.2 electron followed the gradient poorly."]}, "run_times": {"this_property": ["r²SCAN+rVV10 single point with electric field gradients (8 atoms, 242 k-points): 20 s on 4 vCPUs (Intel Xeon).", "r²SCAN+rVV10 single point (8 atoms, 242 k-points): 26 s on 4 vCPUs (Intel Xeon).", "Together these used 3.1 vCPU-minutes."]}}